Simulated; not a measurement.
{"formula": "Ba3Po2Se", "space_group": "P-3m1", "property": "refractive index and optical absorption", "method": {"name": "r²SCAN+rVV10 by independent particles, moved to HSE06's gap, without excitons, local fields, phonons or spin–orbit coupling", "program": "dft", "known_error": "In our tests on 54 crystals with direct gaps over 1.2 eV, it missed the refractive index measured below the gap by 3% on average, while Abbe numbers were about a quarter too high, and absorption near the edge was often only half the measured."}, "notes": ["If p, d or f levels of Po form a band edge, spin–orbit coupling mixes them, which can shrink the spread between polarisations.", "The onsets share the error of HSE06's gap. We have no test against measurement on compounds of Po or At, and in our tests on 56 of Tl, Pb or Bi, HSE06 without spin–orbit coupling missed the measured gap by 0.5 eV on average, and was usually too wide.", "The remaining notes are on the crystal's structure and ground state.", "Nearly all the compounds of Po from which the hull is built are copies of like elements' compounds, so a missing competing phase is likelier than usual.", "Without spin–orbit coupling, the gap in r²SCAN+rVV10 of a compound of Pb, Bi or Po can be far wider than the real one, as it is in PbTe and Bi₂Te₃.", "With spin–orbit coupling a gap in r²SCAN+rVV10 is usually too narrow, so it needn't be nearer the real one than the gap without."], "caution": "Some of these results are doubtful; see the notes after them.", "structure": {"cell": {"a": 4.916, "c": 12.101}, "sites": [["Ba", "1a", 0, 0, 0], ["Ba", "2d", "1/3", "2/3", 0.3506], ["Po", "2d", "1/3", "2/3", 0.8249], ["Se", "1b", 0, 0, 0.5]], "relaxed_in": "r²SCAN+rVV10", "starting_structure": "a guess, made by putting other elements into another crystal's structure, with its cell estimated from like compounds, by learned potentials and a fit to DFT's volumes"}, "values": {"refractive_index_at_long_wavelengths": 2.39, "electronic_permittivity": 5.73, "refractive_index_at_589_nm": 2.64, "refractive_index_at_589_nm_by_polarisation": {"across c": 2.65, "along c": 2.64}, "birefringence_at_long_wavelengths": 0.008, "birefringence_at_589_nm": 0.007, "abbe_number": null, "onset_of_direct_absorption_at_1_per_μm_eV": 2.5, "onset_above_band_gap_eV": 0.44, "onset_of_direct_absorption_at_10_per_μm_eV": 2.78, "direct_absorption_at_589_nm_per_μm": 0, "efficiency_of_an_ideal_solar_cell_0.5_μm_thick_by_direct_absorption_percent": 9.8}, "ground_state": {"method": "r²SCAN+rVV10", "program": "dft", "energy_above_hull_meV_per_atom": 19, "magnetic_order": "none"}, "notes_on_the_results": {"notes": ["Every transition is moved up by 0.40 eV, which makes the least direct gap 2.50 eV, as in HSE06. The band gap in HSE06 is 2.06 eV, and without phonons nothing is absorbed between the two.", "The transition across r²SCAN+rVV10's least direct gap, at M, is allowed: its Kane energy 2|p|²/m is 1.41 eV, as a mean over polarisations (2.1 across c and 0.00 along c).", "Some polarisation reaches 1 per μm at 2.50 eV, and at 2.65 eV all of them do, a spread of 0.15 eV. By axis, it is first reached at 2.50 eV across c and 2.65 eV along c.", "Up to 9 eV, the mean ε₂, smoothed by 0.1 eV, has a peak of 8.5 at 5.8 eV.", "The mean index rises by 0.3846 from 656 to 486 nm, for an Abbe number of 4.3, which doesn't count, since the crystal absorbs at or near those wavelengths.", "Sunlight (AM1.5G) offers 13.3 mA/cm² above the band gap of 2.06 eV, of which a film 500 nm thick on a mirror, with no reflection at its front, absorbs 6.1 by direct transitions. With only the radiative loss of a perfect absorber with that gap, a film's efficiency would be 9.8%. With so indirect a gap a real film also absorbs with a phonon's help, as silicon does, and could be far more efficient.", "Spin–orbit coupling, which is left out, narrows the least direct gap by 0.58 eV, and may move the onsets by as much. The absorption at 589 nm could then be much stronger. A solar cell's efficiency could be far from this one."]}, "run_times": {"this_property": ["HSE06 single point with band energies (6 atoms, 50 k-points, bands at 2 k-points): 42 s on 16 vCPUs (Intel Xeon).", "r²SCAN+rVV10 single point with independent-particle optics, 2 runs (6 atoms, 72 k-points): 24 s (1 k-point for the optics, 29 empty bands) and 7.5 min (58 empty bands, k·p interpolation between the k-points) on 4 vCPUs (Intel Xeon).", "Together these used 43 vCPU-minutes."]}}